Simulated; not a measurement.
{"formula": "C30H26N12S2", "space_group": "P-1", "property": "refractive index and optical absorption", "method": {"name": "r²SCAN+rVV10 by independent particles, moved to HSE06's gap, without excitons, local fields, phonons or spin–orbit coupling", "program": "dft", "known_error": "In our tests on three crystals of molecules or rare-gas atoms the refractive index was 6 to 9% too high, partly because their relaxed cells are denser than the measured ones."}, "notes": ["The onsets rest on HSE06's gap, which is too narrow in such crystals, and leave out excitons, which lower a real edge and so take back much of that error, or reverse it. In our two tests, that gap lay 0.3 and 0.4 eV above the measured edge of absorption.", "Coordinates of k are in the reciprocal axes of the conventional cell."], "caution": "Some of these results are doubtful; see the notes after them.", "values": {"refractive_index_at_long_wavelengths": 1.96, "electronic_permittivity": 3.84, "refractive_index_at_589_nm": 1.98, "refractive_index_at_589_nm_by_polarisation": {"at 30° from c": 1.55, "at 29° from b": 2.03, "at 58° from a": 2.28}, "birefringence_at_long_wavelengths": 0.572, "birefringence_at_589_nm": 0.725, "abbe_number": null, "onset_of_direct_absorption_at_1_per_μm_eV": 1.17, "onset_above_band_gap_eV": 0.01, "onset_of_direct_absorption_at_10_per_μm_eV": 3.51, "direct_absorption_at_589_nm_per_μm": 1.0, "efficiency_of_an_ideal_solar_cell_0.5_μm_thick_by_direct_absorption_percent": 18.7}, "structure": {"cell": {"a": 5.96, "b": 8.242, "c": 15.167, "alpha": 87.19, "beta": 80.35, "gamma": 73.19}, "sites": [["C", "2i", -0.0017, 0.2485, 0.28], ["C", "2i", 0.0108, 0.9728, 0.2259], ["C", "2i", 0.0843, 0.1302, 0.5092], ["C", "2i", 0.1017, 0.3949, 0.2764], ["C", "2i", 0.1119, 0.1072, 0.2241], ["C", "2i", 0.1326, 0.8809, 0.4406], ["C", "2i", 0.1751, 0.2698, 0.5186], ["C", "2i", 0.1967, 0.024, 0.7165], ["C", "2i", 0.1987, 0.2222, 0.9466], ["C", "2i", 0.2113, 0.7498, 0.6625], ["C", "2i", 0.2201, 0.4198, 0.1817], ["C", "2i", 0.2741, 0.7537, 0.3776], ["C", "2i", 0.3074, 0.8849, 0.6601], ["C", "2i", 0.336, 0.1015, 0.1651], ["C", "2i", 0.4131, 0.2597, 0.1475], ["H", "2i", 0.0383, 0.4908, 0.6994], ["H", "2i", 0.0967, 0.8674, 0.1805], ["H", "2i", 0.0862, 0.4518, 0.1376], ["H", "2i", 0.2171, 0.4658, 0.9471], ["H", "2i", 0.2336, 0.3723, 0.3216], ["H", "2i", 0.2759, 0.1272, 0.7167], ["H", "2i", 0.2512, 0.9674, 0.9357], ["H", "2i", 0.301, 0.6397, 0.6203], ["H", "2i", 0.2961, 0.5257, 0.1799], ["H", "2i", 0.4714, 0.882, 0.6161], ["H", "2i", 0.4676, 0.3134, 0.89], ["H", "2i", 0.4283, 0.7546, 0.8215], ["H", "2i", 0.469, 0.2703, 0.0754], ["N", "2i", 0.2143, 0.0115, 0.4502], ["N", "2i", 0.25, 0.3826, 0.5248], ["N", "2i", 0.2999, 0.3455, 0.924], ["N", "2i", 0.328, 0.0634, 0.919], ["N", "2i", 0.3929, 0.652, 0.3268], ["N", "2i", 0.4592, 0.9541, 0.1336], ["S", "2i", 0.0775, 0.7443, 0.9941]], "relaxed_in": "r²SCAN+rVV10", "starting_structure": "a measured one from the Crystallography Open Database"}, "ground_state": {"method": "r²SCAN+rVV10", "program": "dft", "energy_above_hull_meV_per_atom": 260, "magnetic_order": "none"}, "notes_on_the_results": {"notes": ["Every transition is moved up by 0.62 eV, which makes the least direct gap 1.17 eV, as in HSE06. That is also its band gap, to within 0.02 eV.", "The transition across r²SCAN+rVV10's least direct gap, at the zone-boundary point k = (0, 0.5, 0.5), is forbidden or nearly so: its Kane energy 2|p|²/m is under 0.01 eV. The first transition at that point whose mean Kane energy is 1 eV or more lies 2.54 eV higher.", "Some polarisation reaches 1 per μm at 1.17 eV, but from 2.68 to 3.08 eV none does, and only at 3.56 eV do they all. The first polarisation lies at 31° from c and the last at 27° from b, 86° apart. In between, the strongest absorption falls back to 0.00 per μm, at 2.80 eV.", "Up to 8 eV, the mean ε₂, smoothed by 0.1 eV, has 8 peaks, of which the lowest in energy and the most prominent are 1.1 at 1.3 eV, 6.0 at 3.7 eV, 3.7 at 4.2 eV and 2.8 at 5.3 eV.", "Light of 589 nm lies above the direct gap, so the index there is the real part of a complex one, which we haven't tested and which can change fast with the wavelength. The mean index rises by 0.0651 from 656 to 486 nm, for an Abbe number of 15.0, which doesn't count, since the crystal absorbs at or near those wavelengths.", "Sunlight (AM1.5G) offers 42.2 mA/cm² above the band gap of 1.16 eV, of which a film 500 nm thick on a mirror, with no reflection at its front, absorbs 24.0. With only the radiative loss of a perfect absorber with that gap, a film's efficiency would be 18.7%. That is as uncertain as the absorption near the edge.", "The shift exceeds the gap that it corrects, so the strength of the absorption near the edge is uncertain. Local fields, which are strong in a molecule or a molecular ion, would lower the index most along its bonds, and can halve the birefringence.", "A weaker band lies below the main absorption, and the onset at 1 per μm may be either's.", "The remaining notes are on the crystal's structure and ground state.", "In our tests on crystals of molecules, so narrow a gap in r²SCAN+rVV10 was typically 25 to 40% narrower than HSE06's, which may itself be too narrow."]}, "run_times": {"this_property": ["HSE06 single point with band energies (70 atoms, 18 k-points, bands at 7 k-points): 76 s on 32 vCPUs (Intel Xeon).", "r²SCAN+rVV10 single point with independent-particle optics (70 atoms, 48 k-points, 24-point k-mesh for the optics, 279 bands, k·p interpolation between the k-points): 1.7 min on 16 vCPUs (Intel Xeon).", "r²SCAN+rVV10 single point with independent-particle optics (70 atoms, 48 k-points, 1 k-point for the optics, 84 empty bands): 99 s on 16 vCPUs (Intel Xeon).", "Together these used 94 vCPU-minutes."]}}